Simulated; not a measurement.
{"formula": "CdGa2Te4", "space_group": "I-4", "property": "spin–orbit splittings at the band edges", "method": {"name": "r²SCAN with spin–orbit coupling", "program": "dft", "known_error": "In our tests on 11 semiconductors with no atom heavier than tellurium, r²SCAN's split-off energies were typically 5% under the measured ones (in Carrier and Wei, arXiv:cond-mat/0403409), while its gaps are usually too narrow, and its spin splittings have had only one test against measurement (Sakano et al., arXiv:1205.3005)."}, "notes": ["The bands, and so the gap, were made self-consistent with spin–orbit coupling, with no atom moved.", "Coordinates of k are in the reciprocal axes of the conventional cell.", "The remaining notes are on the crystal's structure and ground state.", "The gap in r²SCAN+rVV10 is typically 20 to 30% too narrow, by our tests.", "With spin–orbit coupling a gap in r²SCAN+rVV10 is usually too narrow, so it needn't be nearer the real one than the gap without."], "structure": {"cell": {"a": 6.166, "c": 11.767}, "sites": [["Cd", "2a", 0, 0, 0], ["Ga", "2b", 0, 0, 0.5], ["Ga", "2c", 0, 0.5, 0.25], ["Te", "8g", 0.2238, 0.2481, 0.6386]], "relaxed_in": "r²SCAN+rVV10", "starting_structure": "a measured one from the Crystallography Open Database"}, "values": {"r²SCAN_gap_without_the_coupling_eV": 1.63, "r²SCAN_gap_with_the_coupling_eV": 1.36, "valence_top_at": "Γ", "conduction_bottom_at": "zone-boundary point k = (0, 0, 1)", "valence_split_off_energy_eV": 0.84, "valence_spin_splitting_meV": 0, "valence_spin_splitting_coefficient_α_eV_Å": 0.11, "conduction_spin_splitting_meV": 0, "conduction_spin_splitting_coefficient_α_eV_Å": 0.15}, "ground_state": {"method": "r²SCAN+rVV10", "program": "dft", "energy_above_hull_meV_per_atom": 0, "magnetic_order": "none"}, "notes_on_the_results": {"notes": ["Without the coupling, the valence edge at Γ has three levels within 148 meV. With it, the second pair of levels there lies 111 meV lower than the first, and the third 903 meV lower. That fits one threefold level which the crystal field has split, with a split-off energy of 839 meV, though the levels' orbitals weren't examined.", "Without the coupling, the conduction edge isn't a threefold level that lies clear of the other bands, so it gets no split-off energy.", "Spins at the valence edge: the band's two branches lie within 1 meV of each other. Near Γ they part by 2αk, with a linear coefficient α of 0.11 eV Å across [0 0 1] and next to nothing along it. The two branches carry next to no spin.", "Spins at the conduction edge: the band's two branches lie within 1 meV of each other. Near the zone-boundary point k = (0, 0, 1) they part by 2αk, with a linear coefficient α of 0.15 eV Å across [0 0 1] and next to nothing along it. The spins turn the opposite way to k as k goes round the point, in Dresselhaus's pattern. Their component along any one axis makes up at most 50% of their squared length, with each direction of k weighted by its splitting squared. Rashba's pattern makes up 0% of the spins' squared length, with the same weights."]}, "run_times": {"this_property": ["r²SCAN single point, 2 runs (7 atoms): 6 s (4×4×4 k-mesh) and 16 s (200 k-points) on 4 vCPUs.", "r²SCAN single point with band energies, 2 runs (7 atoms, 4×4×4 k-mesh): 24 s (bands at 28 k-points) and 32 s (bands at 62 k-points) on 4 vCPUs (Intel Xeon Platinum 8488C).", "r²SCAN+SOC single point with band energies (7 atoms, 4×4×4 k-mesh, with a search for the band edges over many further k-points): 25 s on 16 vCPUs (AMD EPYC).", "Together these used 12 vCPU-minutes."]}}